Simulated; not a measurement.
{"formula": "Al5As3S3", "space_group": "Pmm2", "property": "point defect", "of": {"defect": "interstitial H"}, "method": {"name": "r²SCAN supercell at one k-point, searched from several starting structures in PBEsol, corrected for its size, and set against HSE06's band edges", "program": "VASP 6.6.1, with our DFT code for the band edges and the permittivity, and pydefect 0.10.1 for the correction", "known_error": "Hydrogen's levels were 0.07 eV from measured ones on average in eight semiconductors; formation energies were 0.5 eV off for Schottky and Frenkel pairs, nearly all in halides, and a like calculation of neutral oxygen vacancies was 0.8 eV off."}, "notes": ["Charges from +1 to −1 were calculated, in a supercell of 55 atoms whose images lie 9.6 Å apart. There, at one mean-value k-point, away from Γ, VASP relaxed twelve defect structures with PBEsol, and then, with r²SCAN, the best at each charge that the defect held. A relaxation stops, often at its first step in the second functional, once it is predicted to gain under 4 meV more in the first or 8 meV in the second, and that gain is counted. One that runs out of steps may have up to 50 meV left. The size correction (after Kumagai and Oba) uses a static permittivity of 8.0 to 9.6 by axis.", "Only its likeliest places were calculated, so a lower one may have been missed. Only the nearest neighbours are listed, so longer bonds may be left out.", "The remaining notes are on the crystal's structure and ground state.", "The gap in r²SCAN is typically 20 to 30% too narrow, by our tests."], "caution": "Some of these results are doubtful; see the notes after them.", "values": {"host_band_gap_eV": 2.31, "stable_charges": [1, -1], "further_charges_may_be_stable": true, "transition_levels": [{"charges": "+1/-1", "above_valence_band_eV": 1.42, "below_conduction_band_eV": 0.89}], "formation_energy_with_fermi_level_at_valence_band_top_eV": {"+1": -0.03, "-1": 2.81}, "formation_energy_with_fermi_level_in_mid_gap_eV": 1.12, "growth_for_these_energies": {"favours_the_defect": "most", "chemical_potentials_from_elements_at_0_K_eV": {"H": -0.71}, "in_equilibrium_with": ["H₂ gas at 1000 K and 1 bar"]}}, "structure": {"cell": {"a": 3.878, "b": 11.617, "c": 5.583}, "sites": [["Al", "1a", 0, 0, 0], ["Al", "2g", 0, 0.3462, 0.0311], ["Al", "2h", 0.5, 0.1755, 0.5045], ["As", "1c", 0.5, 0, 0.2621], ["As", "2g", 0, 0.178, 0.7641], ["S", "1b", 0, 0.5, 0.8066], ["S", "2h", 0.5, 0.3367, 0.2687]], "relaxed_in": "r²SCAN", "starting_structure": "a calculated one, made by putting other elements into a structure from the Materials Project or the Crystallography Open Database and relaxing it with the learned potential PET-OMat"}, "ground_state": {"method": "r²SCAN", "program": "our DFT code", "energy_above_hull_meV_per_atom": 25, "magnetic_order": "none"}, "notes_on_the_results": {"notes": ["Aligned by the mean electrostatic potential, HSE06's valence-band top lies 0.27 eV below r²SCAN's, and its conduction-band bottom 0.07 eV above r²SCAN's, whose gap is 1.97 eV with the supercell's settings. Unless it is said below, a deep level stays put while those edges move, so its depth changes by that edge's shift.", "The level (+1/−1) is where those two charges cross, but the charge 0 may be stable between them, since the search for a trapped electron found only one that has at most a quarter of its orbital on any one atom, and whose depth this method can't give. The charge of −1 may not be stable at all, since the state at a charge of 0 may lie lower.", "At a charge of +1, it has 1 S at 1.41 Å. At a charge of −1, it has 3 Al at 1.80 to 2.16 Å.", "These further numbers aren't settled. By r²SCAN's own states, at +1, 0 and −1, (+1/0) lies 0.04 eV inside the conduction band. A carrier in a wide orbital is counted from its band edge there, and moves with it from r²SCAN to HSE06. The energy of an electron in a wide orbital depends on the cell. At its one k-point, the perfect crystal's lowest empty level lies 0.32 eV above the conduction-band bottom. At a charge of 0 the search for a trapped electron found one that is bound by 0.22 eV, but only 23% of it lies on its leading atom. The distortion that traps the electron costs 0.60 eV, so that its light would peak at 1.48 eV.", "H₂ is taken as no richer than at 1000 K and 1 bar, and all else is at 0 K. Steam and hydrogen's other gaseous compounds are counted only as solids at 0 K, so in a crystal that hydrogen reduces easily the true formation energy is higher. With the Fermi level less than 0.03 eV above the valence-band top its energy is below zero, so it would form until it had pushed the Fermi level back."]}, "run_times": {"this_property": ["Our DFT code, r²SCAN single point (11 atoms, 32 k-points): 7 s on 4 vCPUs (AMD EPYC).", "Our DFT code, HSE06 single point with band energies (11 atoms, 32 k-points, bands at 4 k-points): 83 s on 16 vCPUs (AMD EPYC).", "Our DFT code, r²SCAN single point with band energies (11 atoms, 72 k-points, bands at 4 k-points): 14 s on 4 vCPUs (AMD EPYC).", "Our DFT code, r²SCAN DFPT Γ-point phonons, permittivity and Born charges with their ground state (11 atoms, 64 k-points, further k-points of its own for the field's response): 47 s on 16 vCPUs (AMD EPYC).", "pydefect, finite-size charge corrections, 18 runs: 2 to 5 s each on 4 vCPUs, summing to 44 s.", "Its runs, timed or not, include those on the perfect crystal, and any on an element, but not those behind its hull of competing phases."]}}